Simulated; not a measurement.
{"guest": "Al", "face": "NbSi₂(10-12)", "about": "Al in place of Si, from the face inwards. That bears on whether it gathers at the face of a growing film of NbSi2, or is buried in it. The face was cut from the crystal with a = 4.81, c = 6.61 Å, with Si outermost.", "method": "Plane-wave PAW DFT in VASP 6.6.1, with its usual datasets at 450 eV. rev-vdW-DF2 made the structures, from the proposals of the learned potential PET-MAD. RPBE, BEEF-vdW and r²SCAN+rVV10 are single points on those, with all lengths scaled to each one's own lattice. The face is an ideal one, in a small cell with no other defect, and energies are electronic unless they say otherwise. The slab is Nb24Si52, 10.2 Å thick with its lowest 24 atoms held, in a cell of 1.02 nm² by 23.9 Å. Its k-mesh is 2×2 shifted for structures and 4×3 shifted for energies, which are extrapolated from a Gaussian smearing of 0.2 eV, and have a dipole correction. The slab's runs have no spin, and each state was tested for a magnet from one start in rev-vdW-DF2. As the clean slab relaxed, an atom moved by 0.39 Å from the ideal cut. Against rev-vdW-DF2's, lengths are +0.5% in RPBE, +0.0% in BEEF-vdW, -0.4% in r²SCAN+rVV10. The guest is counted from solid Al, and the atom that it replaces from solid Si, which needn't be in equilibrium with this compound.", "search": "One Si atom was replaced in each of 4 of its planes. At each site, PET-MAD relaxed 32 starts up to 1.5 Å off the site, and DFT the lowest one or two that stayed within 2.4 Å of it and left the other atoms on theirs. Any structure in which whole planes of the film had slid was set aside, even if lower, since these values are for the unfaulted film. The guest may be lower between the atoms, on top of the face, or where a neighbour has filled the site, none of which is sought here, and nor is any barrier.", "known_errors": ["Our check against measurements, mostly quoted ones, had only lone atoms in pure metals, with no halogen and only two on a lattice site. It added the interstitials' zero-point energies. For the deepest H's energy against the enthalpy of solution in the bulk, in 14 cases (H), rev-vdW-DF2 was off by a mean 0.11 eV (24% of their mean size), and by 21% in the changes between them, which met our mark. The first figure is 42% in RPBE, 52% in BEEF-vdW and 23% in r²SCAN+rVV10. For the face's state against the deepest, beside the enthalpy of segregation, in 15 cases (C, S, Si and H), rev-vdW-DF2 was off by a mean 0.29 eV (23% of their mean size), and by 56% in the changes between them, which missed our mark. The first figure is 25% in RPBE, 25% in BEEF-vdW and 30% in r²SCAN+rVV10. Those on a lattice site were off by 0.70 eV (50%) and 0.75 eV (79%), against measurements that we had marked beforehand as weak.", "In random samples, the differences between a case's states and tops moved by a mean 0.01 eV (1% of their mean size) and at most 0.10 eV, in 174 cases, with two more k-points each way in rev-vdW-DF2. Lone atoms' formation energies then moved by a mean 0.01 eV (1% of their mean size) and at most 0.14 eV, in 171 cases. The Bader charges' grid wasn't tested.", "Our DFT code, a second code with its own datasets, differed on the energies between states and tops by a mean 0.02 eV (1% of their mean size) and at most 0.14 eV, in 122 cases, and in r²SCAN+rVV10 by a mean 0.02 eV (1% of their mean size) and at most 0.15 eV, in 122 cases. It didn't repeat the formation energies.", "On lattice sites, a larger slab moved those differences in rev-vdW-DF2 by a mean 0.11 eV (13% of their mean size) and at most 0.53 eV, in 18 cases, and the formation energies by a mean 0.09 eV (5% of their mean size) and at most 0.59 eV, in 20 cases.", "Between the atoms, a larger slab moved those differences in rev-vdW-DF2 by a mean 0.08 eV (4% of their mean size) and at most 0.37 eV, in 9 cases, and the formation energies by a mean 0.05 eV (4% of their mean size) and at most 0.20 eV, in 9 cases.", "With three times the starts, on the same potential, 1 of 119 states and 1 of 15 tops were new or over 0.05 eV lower."], "sites": [{"site_under_the_outermost_atoms_Å": 0.0, "the_guest_lies": "in the site", "formation_energy_eV": {"rev-vdW-DF2": 0.56, "RPBE": 0.64, "BEEF-vdW": 0.62, "r²SCAN+rVV10": 0.68, "range": "0.12 eV, 19% of their mean size", "signs": "agree"}, "energy_over_that_at_4.1_Å_eV": {"rev-vdW-DF2": 0.21, "RPBE": 0.29, "BEEF-vdW": 0.28, "r²SCAN+rVV10": 0.34, "range": "0.13 eV, 46% of their mean size", "signs": "agree"}, "in_rev-vdW-DF2": {"move_off_the_site_Å": 0.19, "height_over_the_clean_face's_outermost_atoms_Å": 0.18, "nearest_neighbours_Å": {"Si": [2.57, 2.63], "Nb": [2.75, 2.78, 2.84]}, "bader_charge_e": 0.53, "largest_move_of_a_film_atom_Å": 0.08, "it_and_its_neighbours_Å": "Al 0.00 0.00 0.18; Si -1.16 -0.96 -1.91; Si 0.02 2.14 -1.35; Nb 1.27 -2.01 -1.19; Nb -2.41 1.01 -0.77; Nb 2.48 1.01 -0.75"}}, {"site_under_the_outermost_atoms_Å": 0.4, "the_guest_lies": "in the site", "formation_energy_eV": {"rev-vdW-DF2": 0.3, "RPBE": 0.37, "BEEF-vdW": 0.36, "r²SCAN+rVV10": 0.38, "range": "0.08 eV, 23% of their mean size", "signs": "agree"}, "energy_over_that_at_4.1_Å_eV": {"rev-vdW-DF2": -0.05, "RPBE": 0.02, "BEEF-vdW": 0.01, "r²SCAN+rVV10": 0.05, "range": "0.10 eV, of values near zero", "signs": "differ"}, "in_rev-vdW-DF2": {"move_off_the_site_Å": 0.18, "height_over_the_clean_face's_outermost_atoms_Å": -0.22, "nearest_neighbours_Å": {"Si": [2.57, 2.63, 3.12], "Nb": [2.78, 2.82, 2.84]}, "bader_charge_e": 0.53, "largest_move_of_a_film_atom_Å": 0.1, "it_and_its_neighbours_Å": "Al 0.00 0.00 -0.22; Si 1.14 -1.00 -2.31; Si -0.04 1.98 -1.95; Nb 2.41 0.98 -1.21; Nb -1.30 -2.11 -1.57; Nb -2.48 0.98 -1.20; Si 1.12 2.91 0.00"}}, {"site_under_the_outermost_atoms_Å": 1.9, "the_guest_lies": "in the site", "formation_energy_eV": {"rev-vdW-DF2": 0.57, "RPBE": 0.57, "BEEF-vdW": 0.57, "r²SCAN+rVV10": 0.57, "range": "0.00 eV, 0% of their mean size", "signs": "agree"}, "energy_over_that_at_4.1_Å_eV": {"rev-vdW-DF2": 0.22, "RPBE": 0.22, "BEEF-vdW": 0.22, "r²SCAN+rVV10": 0.23, "range": "0.01 eV, 4% of their mean size", "signs": "agree"}, "in_rev-vdW-DF2": {"move_off_the_site_Å": 0.07, "height_over_the_clean_face's_outermost_atoms_Å": -1.96, "nearest_neighbours_Å": {"Si": [2.53, 2.57, 2.57, 2.79, 2.79], "Nb": [2.64, 2.69, 2.76, 2.78, 2.88]}, "bader_charge_e": 1.2, "largest_move_of_a_film_atom_Å": 0.09, "it_and_its_neighbours_Å": "Al 0.00 0.00 -1.96; Si 1.18 1.02 0.03; Si -1.14 -1.91 -3.25; Si 0.05 -2.05 -0.40; Nb -1.21 1.97 -0.68; Nb 1.24 -0.83 -4.19; Nb -2.42 -1.06 -1.16; Nb 2.44 -1.04 -1.14; Si 2.37 1.15 -2.88; Si -2.37 1.16 -2.85; Nb 0.02 2.26 -3.74"}}, {"site_under_the_outermost_atoms_Å": 4.1, "the_guest_lies": "in the site", "formation_energy_eV": {"rev-vdW-DF2": 0.35, "RPBE": 0.35, "BEEF-vdW": 0.35, "r²SCAN+rVV10": 0.34, "range": "0.01 eV, 3% of their mean size", "signs": "agree"}, "in_rev-vdW-DF2": {"move_off_the_site_Å": 0.04, "height_over_the_clean_face's_outermost_atoms_Å": -4.1, "nearest_neighbours_Å": {"Si": [2.57, 2.6, 2.68, 2.75, 2.8], "Nb": [2.67, 2.7, 2.77, 2.8, 2.87]}, "bader_charge_e": 1.11, "largest_move_of_a_film_atom_Å": 0.11, "it_and_its_neighbours_Å": "Al 0.00 0.00 -4.10; Si 0.04 2.43 -3.25; Si 1.17 -1.87 -5.47; Nb -0.06 0.27 -1.44; Si 2.31 1.04 -4.96; Nb -1.25 -0.87 -6.33; Si -0.09 -2.18 -2.42; Nb 2.39 -1.13 -3.27; Si -2.46 1.02 -4.96; Nb -0.02 2.17 -5.87; Nb -2.49 -1.13 -3.25"}}], "run_times": ["rev-vdW-DF2 single points on a crystal at several volumes in VASP, 3 runs (1 to 9 atoms): 364 to 774 s each on 16 vCPUs (AMD EPYC).", "RPBE single points on a crystal at several volumes in VASP, 3 runs (1 to 9 atoms): 19 to 153 s each on 16 vCPUs (AMD EPYC).", "BEEF-vdW single points on a crystal at several volumes in VASP, 3 runs (1 to 9 atoms): 347 to 795 s each on 16 vCPUs (AMD EPYC).", "r²SCAN+rVV10 single points on a crystal at several volumes in VASP, 3 runs (1 to 9 atoms): 100 to 637 s each on 16 vCPUs (AMD EPYC).", "a search with the learned potential PET-MAD, 5 runs (76 atoms): 45 to 63 s each on 16 vCPUs (AMD EPYC, Intel Xeon).", "rev-vdW-DF2 relaxation of a slab in VASP, with the learned potential PET-MAD choosing the steps, 6 runs (76 atoms): 570 to 1,012 s each on 16 vCPUs (AMD EPYC, Intel Xeon).", "rev-vdW-DF2 single point on a slab in VASP, with Bader's charges by critic2, 5 runs (76 atoms): 550 to 986 s each on 16 vCPUs (AMD EPYC).", "RPBE, BEEF-vdW and r²SCAN+rVV10 single points on a slab in VASP, 5 runs (76 atoms): 2,671 to 5,394 s each on 16 vCPUs (AMD EPYC, Intel Xeon).", "rev-vdW-DF2 test for spin in VASP, 5 runs (76 atoms): 837 to 1,368 s each on 16 vCPUs (AMD EPYC, Intel Xeon)."]}